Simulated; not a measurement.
{"formula": "Sr3GeO", "space_group": "Pnma", "property": "point defect", "of": {"defect": "La on Sr's site", "site": ["Sr", "4c", 0.0073, 0.25, 0.0575]}, "method": {"name": "r²SCAN+rVV10 supercell at one k-point, searched from several starting structures in PBEsol, corrected for its size, and set against HSE06's band edges", "program": "VASP 6.6.1, with our DFT code for the band edges and the permittivity, and pydefect 0.10.1 for the correction", "known_error": "Twenty donors' levels were 0.15 eV from measured ones on average, but the seven deeper than 0.1 eV were 0.4 off and the worst 1.4; formation energies were 0.5 eV off for Schottky and Frenkel pairs, nearly all in halides, and a like calculation of neutral oxygen vacancies was 0.8 eV off."}, "notes": ["Only the nearest neighbours are listed, so longer bonds may be left out."], "caution": "Some of these results are doubtful; see the notes after them.", "structure": {"cell": {"a": 7.109, "b": 10.06, "c": 7.109}, "sites": [["Sr", "4c", 0.0073, 0.25, 0.0575], ["Sr", "8d", 0.2234, 0.0298, 0.7231], ["Ge", "4c", 0.4804, 0.25, -0.0045], ["O", "4a", 0, 0, 0]], "relaxed_in": "r²SCAN+rVV10", "starting_structure": "a measured one from the Crystallography Open Database"}, "values": {"host_band_gap_eV": 0.73, "stable_charges": [1, 0], "transition_levels": [{"charges": "+1/0", "above_valence_band_eV": 0.73, "below_conduction_band_eV": 0.01, "kind": "shallow donor"}], "formation_energy_with_fermi_level_at_valence_band_top_eV": {"+1": -0.29, "0": 0.44}, "formation_energy_with_fermi_level_in_mid_gap_eV": 0.08, "growth_for_these_energies": {"favours_the_defect": "most", "chemical_potentials_from_elements_at_0_K_eV": {"La": -0.16, "Sr": 0.0}, "in_equilibrium_with": ["elemental Sr", "solid La₄Ge₃ (structure by analogy)", "solid La₂O₃ from the Materials Project"]}}, "ground_state": {"method": "r²SCAN+rVV10", "program": "our DFT code", "energy_above_hull_meV_per_atom": 0, "magnetic_order": "none"}, "notes_on_the_results": {"notes": ["Charges from +1 to −1 were calculated, in a supercell of 60 atoms whose images lie 10.1 Å apart. There, at one mean-value k-point, away from Γ, VASP relaxed nine defect structures with PBEsol, and then, with r²SCAN+rVV10, the best at each charge that the defect held. A relaxation stops, often at its first step in the second functional, once it is predicted to gain under 4 meV more in the first or 8 meV in the second, and that gain is counted. One that runs out of steps may have up to 50 meV left. The size correction (after Kumagai and Oba) uses a static permittivity of 25 to 28 by axis. Of two sites it is on the one that is lowest at a charge of +1, by 0.00 eV in PBEsol. Its other charges were started only there, and on another site its levels may differ.", "Aligned by the mean electrostatic potential, HSE06's valence-band top lies 0.15 eV below r²SCAN+rVV10's, and its conduction-band bottom 0.06 eV above r²SCAN+rVV10's, whose gap is 0.52 eV with the supercell's settings. Unless it is said below, a deep level stays put while those edges move, so its depth changes by that edge's shift.", "The level (+1/0) is shallow: no deeper state of its electron was found by a search that began in PBEsol, and a hydrogen-like model with a calculated band mass of 0.23 free-electron masses binds it by under 0.01 eV.", "At a charge of +1, it has 2 O at 2.43 Å and 2 Ge at 3.08 to 3.23 Å, where Sr had 2 O at 2.55 Å and 2 Ge at 3.18 to 3.39 Å.", "Where La has a partly filled d or f shell, its levels are less sure, since r²SCAN misplaces such a shell. At a charge of −1 the extra electrons spread widely from each of the search's usual starting structures that settled in PBEsol, whose conduction band lies too low. So four distorted starting structures were relaxed again at a k-point where that band lies 0.41 eV higher. None gave a settled structure with those electrons localised in the gap. A DX centre isn't ruled out.", "With the Fermi level at the valence-band top, the formation energy is 1.62 eV at a charge of −1. By these runs that charge is never stable, and in a larger cell the defect may not keep it.", "O₂ is taken as no richer than at 1000 K and 1 bar, and all else is at 0 K. With the Fermi level less than 0.29 eV above the valence-band top its energy is below zero, so it would form until it had pushed the Fermi level back.", "The remaining notes are on the crystal's structure and ground state.", "At its size, the gap in r²SCAN+rVV10 is typically 20 to 40% too narrow, by our tests, and can be under half the real one."]}, "run_times": {"this_property": ["Our DFT code, r²SCAN single point, 2 runs (20 atoms): 15 s (24 k-points) and 24 s (72 k-points) on 4 vCPUs (AMD EPYC).", "Our DFT code, r²SCAN single point with band energies (20 atoms, 54 k-points, bands at 74 k-points): 22 s on 16 vCPUs (AMD EPYC).", "Our DFT code, r²SCAN single point with band energies, 2 runs (20 atoms): 18 s (32 k-points, bands at 4 k-points) and 21 s (54 k-points, bands at 5 k-points) on 4 vCPUs (AMD EPYC).", "Our DFT code, HSE06 single point (20 atoms, 32 k-points): 92 s on 32 vCPUs (AMD EPYC).", "Our DFT code, r²SCAN DFPT Γ-point phonons, permittivity and Born charges with their ground state (20 atoms, 72 k-points): 42 min on 16 vCPUs (AMD EPYC).", "Our DFT code, r²SCAN DFPT permittivity and Born charges with their ground state (20 atoms, 294 k-points, further k-points of its own for the field's response): 8.3 min on 16 vCPUs (AMD EPYC).", "pydefect, finite-size charge corrections, 9 runs: 2 to 3 s each on 4 vCPUs (AMD EPYC), summing to 21 s.", "Its runs, timed or not, include those on the perfect crystal, and any on an element, but not those behind its hull of competing phases."]}}